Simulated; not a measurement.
{"formula": "SrCaPtAu", "space_group": "Amm2", "property": "Mössbauer parameters", "of": {"nucleus": "197Au"}, "method": {"name": "r²SCAN", "program": "dft", "known_error": "Those of linear gold(I) were 11 to 38% too small, and those of square-planar gold(III) up to 1.9 mm/s off, most of all where the measured one is near zero."}, "notes": ["Spin–orbit coupling is left out, which can move the gradients at and beside Pt and Au. In our tests it moved some heavy elements' by next to nothing, and Bi's in Bi₂Se₃ by over half.", "The line was fitted to shifts from −1.47 to +2.45 mm/s, so one outside that range may be further off."], "structure": {"cell": {"a": 4.51, "b": 4.126, "c": 11.123}, "sites": [["Sr", "2a", 0, 0, 0], ["Ca", "2b", 0.5, 0, 0.281], ["Pt", "2a", 0, 0, 0.7227], ["Au", "2b", 0.5, 0, 0.5695]], "relaxed_in": "r²SCAN", "starting_structure": "a calculated one from the Alexandria database"}, "values": {"sites": {"Au": {"isomer_shift_mm_per_s": null, "quadrupole_splitting_mm_per_s": 2.22, "Vzz_1e21_V_per_m2": 20.9, "asymmetry": 0.04, "Vzz_axis": "along b"}}}, "ground_state": {"method": "r²SCAN", "program": "dft", "energy_above_hull_meV_per_atom": null, "magnetic_order": "none"}, "notes_on_the_results": {"notes": ["The parameters are for atoms at rest. Velocities are for the γ ray of 77.3 keV. The splitting has the sign of eQVzz, for the ground level's tabulated quadrupole moment Q of +547 mb (Stone, IAEA, INDC(NDS)-0833, 2021).", "At Au the isomer shift comes out as +6.88 mm/s.", "By Löwdin's projections in the DFT code, Au's d orbitals hold 9.69 electrons, and dxy + dx²−y² − (dxz + dyz)/2 − dz² is −0.01, with z along the axis of Vzz. These counts move charge from anions to cations, so they compare only between sites with like neighbours, and to about 0.03 electron. A positive imbalance makes Vzz more positive, but uneven p orbitals, which aren't counted, often outweigh it.", "The isomer shift is against a source in Pt, from the density at the nucleus by a straight line that is fitted to the measured shifts of 12 sites. It misses those by nearly a fifth of their range, so the shift isn't given as a value.", "The remaining notes are on the crystal's structure and ground state.", "We don't give the energy above the hull, which is in doubt."]}, "run_times": {"this_property": ["r²SCAN single point with electric field gradients (4 atoms, 9,600 k-points): 2.4 min on 4 vCPUs (Intel Xeon).", "r²SCAN single point with electric field gradients on a coarser k-mesh as a check (4 atoms, 3,900 k-points): 69 s on 4 vCPUs (Intel Xeon).", "r²SCAN single point (4 atoms, 2,112 k-points): 66 s on 4 vCPUs (Intel Xeon).", "Together these used 18 vCPU-minutes."]}}